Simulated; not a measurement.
{"property": "core-level binding energies and their shifts (XPS)", "surface": "bare Mo(110)", "species": "What this step leaves on the surface.", "step": "Dissociative adsorption, on bare Mo(110): SiMe₃(NMe₂) dissociates at its bond to NMe₂", "equation": "SiMe₃(NMe₂) → SiMe₃* + NMe₂*", "notation": "A star marks what is bound to the surface. Me is methyl and NMe₂ is dimethylamido.", "molecules": ["SiMe₃(NMe₂), (dimethylamino)trimethylsilane (DMATMS)"], "structure_from": "r²SCAN+rVV10 in our DFT code relaxed it, after a search with a learned potential. In that functional the step's energy is -2.42 eV, where a negative one is downhill. That doesn't show that the step occurs, and the product may have lower forms.", "series": ["Core levels after a step on several surfaces: SiMe₃(NMe₂) dissociates at its bond to NMe₂, changing the surface", "Core levels after a step on bare Mo(110): SiMe₃L dissociates at its bond to L, changing the ligand L"], "slab": "The slab was cut from the bulk crystal, with 4 atomic layers. The lowest 2 are held at the bulk's places. Here its cell has 64 Mo, Si, 5 C, 15 H and N in all, on 1.12 nm², which makes 0.89 of the added species per nm².", "definition": "A binding energy is the energy that takes one electron out of that atom's core shell, with the other electrons relaxed and the nuclei held, as in the main line of an X-ray photoelectron spectrum (XPS). It counts from the Fermi level. For a shift from a gas, the clean face's work function is added. A shift is this line less the other, so that a positive one is a higher binding energy. Its initial-state part is the change in the depth of the shell's Kohn–Sham level without a hole, and its final-state part is the rest, which is negative where the hole is better screened. Satellites, multiplets and vibrations are left out.", "method": "Plane-wave PAW DFT in VASP 6.6.1, in r²SCAN, RPBE and PBEsol, all on that one structure, with a cutoff of 450 eV, real-space projectors, Gaussian smearing of 0.15 eV, a Γ-centred 3×3 mesh, and the Coulomb kernel cut off across the vacuum. The PAW files are Mo_sv, Si_GW, C, H and N_GW. Each energy is the difference of two self-consistent total energies, with and without the hole (ΔSCF). The hole is spherical and has no spin, and the rest of the core is frozen. The runs have no spin. The electron goes to the Fermi level. Our own classical correction, for a charge and its mirror image with the calculated dipole, takes out the repulsion of the hole's periodic images. Charges are Bader's, from critic2, and count the hole's own. They're only a rough guide to a shift, since a hole makes its atom's basin swell, and the border between two atoms of one element moves easily. So a species' gain of Bader electrons overstates what the hole draws from the slab, most of all where its atom is bonded to the surface. A bond here is a distance within about 0.4 Å of the sum of two covalent radii. For H that is 0.3 Å, so a line's fragment may be named without an H that bridges to the surface.", "scale": "The calculation gives only differences, so each functional is made to match one measured line of each element, which no shift depends on: Si 2p3/2 at 107.1 eV in SiH4 gas (our estimate from the 107.3 eV that Ozaki et al., 2016 give for Si 2p, which we take for the doublet's centre); N 1s at 405.52 eV in NH3 gas (as given by Jana and Herbert, 2023); C 1s at 290.84 eV in CH4 gas (as given by Wang and Chong, 2025); Mo 3d5/2 at 227.9 eV from the Fermi level in molybdenum (as given by the X-Ray Data Booklet).", "known_errors": "Our lab check was on faces of metals, clean and with atoms or small molecules. r²SCAN missed 19 measured shifts of the substrate's own top atoms by 0.07 eV on average, or 20% of their mean size (RPBE by 0.06 eV and PBEsol by 0.06 eV), and by 0.1 at most, and had the right sign in 15 of the 15 of 0.2 eV or more. It missed 34 binding energies by 0.20 eV on average, or 0.05% (RPBE by 0.26 eV and PBEsol by 0.27 eV), and by 0.7 at most. In a change of those from one species or surface to another it missed by 0.29 eV, or 23% of the changes' mean size. That met our own marks. It had no case like this one, with such a species on this sort of substrate, so these values' errors may be larger. On the molecules by which we chose the PAW files, r²SCAN's shifts differed on average from those of all-electron PySCF, whose whole core relaxes, by 0.18 eV for Si (7%; 6 molecules; 0.11 eV in the final-state part alone), 0.04 eV for N (1%; 8 molecules; 0.02 eV in the final-state part alone), 0.05 eV for C (1%; 10 molecules; 0.03 eV in the final-state part alone) and 0.17 eV for Mo (3%; 4 molecules; 0.04 eV in the final-state part alone). In tests on Al, Cu or Ru, a line moved by 0.02 eV on average and 0.07 at most with the holes twice as far apart, at the same coverage (6 holes, in PBEsol); by 0.01 eV on average and 0.02 at most with a finer k-mesh (6 holes, in PBEsol); by 0.04 eV on average and 0.14 at most with a cutoff of 600 eV and exact projectors (6 holes, in r²SCAN). At the top of a tall species the holes' distance moved one by 0.11 eV. No thicker slab of a metal was tested. No shift of a surface species from a free molecule was checked against measurements, and such a one also has the error of the face's vacuum level. The lines are for this coverage, and include the field of the species in the other cells. In three PBEsol tests outside metals, a quarter of the coverage moved a line by 0.14 to 0.37 eV, or 14 to 27% of the species' change to the vacuum level. A line also depends on its structure: bonds 0.02 Å shorter moved one molecule's Hf 4f by 0.22 eV.", "substrate": {"about": "Its own lines are of a hole in a supercell of 64 atoms of the bulk crystal, at the slab's calculated lattice. The scales' crystals have lattices of their own, so even a pure metal's line can differ a little from the one that sets its scale.", "binding_energy_eV": {"Mo 3d5/2": {"r²SCAN": 227.9, "RPBE": 227.9, "PBEsol": 227.9}}, "clean_face's_work_function_eV": {"r²SCAN": 4.63, "RPBE": 4.45, "PBEsol": 4.74}, "work_function_with_the_species_in_r²SCAN_eV": 3.56}, "lines": [{"line": "Si 2p3/2", "atom": "Si1", "which_is": "Si in C3H9Si, bonded to 3 C, and to 3 Mo of the surface", "atoms_like_it_with_itself": 1, "bond_lengths_ang": {"C": [1.9, 1.92, 1.92], "surface Mo": [2.63, 2.76, 2.77]}, "height_over_the_clean_face's_outermost_heavy_atom_ang": 2.2, "binding_energy_eV": {"r²SCAN": 99.85, "RPBE": 99.88, "PBEsol": 99.92}, "shifts": [{"from": "free SiMe3(NMe2)'s Si bonded to N and 3 C", "eV": {"r²SCAN": -1.37, "RPBE": -1.46, "PBEsol": -1.2}, "initial-state_part_in_r²SCAN_eV": 1.39, "final-state_part_in_r²SCAN_eV": -2.76}], "in_r²SCAN": {"bader_charge_without_and_with_the_hole_e": [1.72, 0.88], "species'_gain_of_bader_electrons_with_the_hole": 0.88, "correction_for_the_hole's_images_already_included_eV": -0.01}}, {"line": "N 1s", "atom": "N2", "which_is": "N in C2H6N, bonded to 2 C, and to 2 Mo of the surface", "atoms_like_it_with_itself": 1, "bond_lengths_ang": {"C": [1.47, 1.47], "surface Mo": [2.21, 2.21]}, "height_over_the_clean_face's_outermost_heavy_atom_ang": 1.8, "binding_energy_eV": {"r²SCAN": 398.44, "RPBE": 398.49, "PBEsol": 398.64}, "shifts": [{"from": "free SiMe3(NMe2)'s N bonded to 2 C and Si", "eV": {"r²SCAN": -0.66, "RPBE": -0.76, "PBEsol": -0.51}, "initial-state_part_in_r²SCAN_eV": 2.29, "final-state_part_in_r²SCAN_eV": -2.95}], "in_r²SCAN": {"bader_charge_without_and_with_the_hole_e": [-1.23, -1.2], "species'_gain_of_bader_electrons_with_the_hole": 0.58, "correction_for_the_hole's_images_already_included_eV": -0.01}}, {"line": "C 1s", "atom": "C3", "which_is": "C in C3H9Si, bonded to 3 H and Si, and to Mo of the surface", "atoms_like_it_with_itself": 2, "bond_lengths_ang": {"H": [1.09, 1.09, 1.13], "Si": [1.92], "surface Mo": [2.64]}, "height_over_the_clean_face's_outermost_heavy_atom_ang": 2.7, "binding_energy_eV": {"r²SCAN": 284.01, "RPBE": 284.04, "PBEsol": 284.05}, "shifts": [{"from": "free SiMe3(NMe2)'s C bonded to 3 H and Si", "eV": {"r²SCAN": -1.03, "RPBE": -1.17, "PBEsol": -0.95}, "initial-state_part_in_r²SCAN_eV": 1.79, "final-state_part_in_r²SCAN_eV": -2.82}], "in_r²SCAN": {"bader_charge_without_and_with_the_hole_e": [-0.75, -1.39], "species'_gain_of_bader_electrons_with_the_hole": 0.6, "range_of_the_like_atoms'_initial-state_shifts_from_this_one_eV": [0.0, 0.06], "correction_for_the_hole's_images_already_included_eV": -0.02}}, {"line": "C 1s", "atom": "C4", "which_is": "C in C2H6N, bonded to 3 H and N", "atoms_like_it_with_itself": 2, "bond_lengths_ang": {"H": [1.1, 1.1, 1.1], "N": [1.47]}, "height_over_the_clean_face's_outermost_heavy_atom_ang": 2.7, "binding_energy_eV": {"r²SCAN": 285.39, "RPBE": 285.35, "PBEsol": 285.31}, "shifts": [{"from": "free SiMe3(NMe2)'s C bonded to 3 H and N", "eV": {"r²SCAN": -1.14, "RPBE": -1.29, "PBEsol": -1.09}, "initial-state_part_in_r²SCAN_eV": 1.53, "final-state_part_in_r²SCAN_eV": -2.67}], "in_r²SCAN": {"bader_charge_without_and_with_the_hole_e": [0.34, -0.78], "species'_gain_of_bader_electrons_with_the_hole": 0.54, "range_of_the_like_atoms'_initial-state_shifts_from_this_one_eV": [0.0, 0.09], "correction_for_the_hole's_images_already_included_eV": -0.02}}, {"line": "C 1s", "atom": "C5", "which_is": "C in C3H9Si, bonded to 3 H and Si", "atoms_like_it_with_itself": 1, "bond_lengths_ang": {"H": [1.09, 1.09, 1.1], "Si": [1.9]}, "height_over_the_clean_face's_outermost_heavy_atom_ang": 3.5, "binding_energy_eV": {"r²SCAN": 283.96, "RPBE": 283.99, "PBEsol": 283.97}, "shifts": [{"from": "free SiMe3(NMe2)'s C bonded to 3 H and Si", "eV": {"r²SCAN": -1.08, "RPBE": -1.22, "PBEsol": -1.03}, "initial-state_part_in_r²SCAN_eV": 1.24, "final-state_part_in_r²SCAN_eV": -2.32}], "in_r²SCAN": {"bader_charge_without_and_with_the_hole_e": [-0.72, -1.39], "species'_gain_of_bader_electrons_with_the_hole": 0.61, "correction_for_the_hole's_images_already_included_eV": -0.05}}, {"line": "Mo 3d5/2", "atom": "Mo6", "which_is": "surface Mo bonded to H and 10 Mo, and to C and Si of the species", "atoms_like_it_with_itself": 2, "bond_lengths_ang": {"H": [2.13], "Mo": "2.72 to 3.18", "species C": [2.65], "species Si": [2.77]}, "height_over_the_clean_face's_outermost_heavy_atom_ang": 0.1, "binding_energy_eV": {"r²SCAN": 227.81, "RPBE": 227.8, "PBEsol": 227.8}, "shifts": [{"from": "the substrate's own line", "eV": {"r²SCAN": -0.08, "RPBE": -0.1, "PBEsol": -0.09}, "initial-state_part_in_r²SCAN_eV": 0.05, "final-state_part_in_r²SCAN_eV": -0.13}], "in_r²SCAN": {"bader_charge_without_and_with_the_hole_e": [0.11, -0.33], "correction_for_the_hole's_images_already_included_eV": 0.0}}, {"line": "Mo 3d5/2", "atom": "Mo7", "which_is": "surface Mo bonded to 10 Mo, and to N of the species", "atoms_like_it_with_itself": 2, "bond_lengths_ang": {"Mo": "2.65 to 3.22", "species N": [2.21]}, "height_over_the_clean_face's_outermost_heavy_atom_ang": 0.1, "binding_energy_eV": {"r²SCAN": 227.76, "RPBE": 227.74, "PBEsol": 227.74}, "shifts": [{"from": "the substrate's own line", "eV": {"r²SCAN": -0.14, "RPBE": -0.16, "PBEsol": -0.15}, "initial-state_part_in_r²SCAN_eV": -0.03, "final-state_part_in_r²SCAN_eV": -0.11}], "in_r²SCAN": {"bader_charge_without_and_with_the_hole_e": [0.25, -0.19], "correction_for_the_hole's_images_already_included_eV": 0.0}}, {"line": "Mo 3d5/2", "atom": "Mo8", "which_is": "surface Mo bonded to 10 Mo, and to Si of the species", "atoms_like_it_with_itself": 1, "bond_lengths_ang": {"Mo": "2.65 to 3.16", "species Si": [2.63]}, "height_over_the_clean_face's_outermost_heavy_atom_ang": 0.0, "binding_energy_eV": {"r²SCAN": 227.59, "RPBE": 227.58, "PBEsol": 227.58}, "shifts": [{"from": "the substrate's own line", "eV": {"r²SCAN": -0.31, "RPBE": -0.32, "PBEsol": -0.32}, "initial-state_part_in_r²SCAN_eV": -0.23, "final-state_part_in_r²SCAN_eV": -0.08}], "in_r²SCAN": {"bader_charge_without_and_with_the_hole_e": [0.02, -0.46], "correction_for_the_hole's_images_already_included_eV": 0.0}}], "agreement_of_the_functionals": {"shifts_whose_sign_they_agree_on": 7, "shifts_whose_sign_they_disagree_on": 0, "other_shifts_within_0.1_eV_of_zero_in_one_or_more": 1, "their_mean_span": "0.15 eV, or 20% of the shifts' mean size"}, "clean_face's_top_atoms'_binding_energies_in_r²SCAN_eV": ["Mo bonded to 10 Mo, 0.0 Å deep: 227.71", "Mo bonded to 14 Mo, 2.1 Å deep: 228.03"], "structure": {"about": "In Å, with z along the outward normal. The atoms with lines are numbered, and the rest of the species and the slab's nearest atoms follow.", "cell_ang": [[10.891, 0.0, 0.0], [-3.63, 10.268, 0.0], [0.0, 0.0, 22.0]], "atoms": ["Si1 0.00 0.00 0.00", "N2 -2.48 4.67 -0.38", "C3 1.74 0.64 0.53", "C4 -3.56 4.27 0.52", "C5 -1.15 0.83 1.26", "Mo6 -0.21 -1.79 -2.10", "Mo7 -2.98 5.89 -2.16", "Mo8 -1.14 0.83 -2.21", "H 2.53 0.97 -0.20", "H 1.59 1.52 1.16", "H 2.24 -0.15 1.10", "H -1.13 1.92 1.14", "H -0.82 0.58 2.28", "H -2.18 0.50 1.14", "C -0.07 -1.84 0.54", "H -0.03 -2.71 -0.18", "H -1.00 -2.01 1.09", "H 0.79 -2.03 1.19", "C -1.39 5.12 0.50", "H -3.92 5.12 1.12", "H -3.23 3.47 1.20", "H -4.45 3.89 -0.02", "H -0.49 5.46 -0.06", "H -1.04 4.31 1.15", "H -1.71 5.96 1.13", "Mo 1.59 0.82 -2.10", "Mo -2.00 3.41 -2.12", "Mo -0.19 5.95 -2.25", "Mo -4.79 3.36 -2.25", "Mo -3.84 4.65 -4.34", "Mo -0.23 2.09 -4.35", "Mo -2.03 -0.49 -4.35", "Mo -3.83 0.79 -2.22", "Mo -1.12 -3.04 -4.35", "Mo -5.69 5.94 -2.24", "Mo -6.56 0.79 -2.24", "Mo -2.05 7.24 -4.35", "Mo 2.52 -1.76 -2.26", "Mo 0.68 -0.47 -4.35", "Mo -2.96 -1.75 -2.23", "Mo -2.94 2.08 -4.36", "Mo -1.14 4.66 -4.35", "Mo 0.70 3.38 -2.25", "Mo 3.39 3.39 -2.23"]}, "run_times": ["the ground state of a slab in VASP, in PBEsol and then RPBE and then r²SCAN (86 atoms): 3,444 s on 16 vCPUs (AMD EPYC).", "a core hole of a slab in VASP, in PBEsol and then RPBE and then r²SCAN, 8 runs (86 atoms): 1,952 to 6,960 s each on 16 vCPUs (AMD EPYC, Intel Xeon)."]}